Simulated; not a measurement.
{"formula": "Fe3Ni", "space_group": "P4/mmm", "property": "relaxed structure and formation energy", "method": {"name": "r²SCAN", "program": "dft", "known_error": "On magnetic metals in our tests, it missed measured formation enthalpies by 0.08 eV per atom and volumes by 2% on average. Its competing phases and elements may have used one too. Put on one zero, their energies agreed within 0.13 meV per atom in nine of ten, but about one magnetic run in fifty ended in another state."}, "notes": ["A learned potential took the relaxation's first steps, and DFT finished it. No distortion of lower symmetry was looked for, except any that an order of spins or orbitals brings, so the crystal may be unstable against one.", "The hull is built from a list of measured and predicted phases of these elements, in the same method. Most of those were relaxed by a learned potential and then loosely by DFT, which in a few left the potential's cell as it was.", "In our tests the cohesive energies of 22 transition metals missed by 0.4 eV per atom on average, and a compound carries its elements' errors in proportion.", "The states at the Fermi level are averaged over about 0.1 eV.", "A label such as Fe1 counts that element's sites, in the structure's order.", "The formation energy is relative to ferromagnetic bcc Fe and ferromagnetic fcc Ni.", "r²SCAN puts the magnetic metals Cr, Fe and Co too low in energy beside many of their compounds, so one that has been made can seem unstable, most of all where that element is among its competing phases. In our tests, the formation energies of CoSb, Co₂P, Zr₂Co, HfCo₂, FeGe, FeSi and Cr₃Si lay about 0.1 to 0.2 eV per atom above measured ones, but those of Pt's alloys with Cr or Fe (CrPt₃, FePt, FePt₃ and Fe₃Pt) lay about as far below.", "r²SCAN can give a metal moments that are too large, or that the real one lacks, and can choose the wrong order."], "values": {"formation_energy_eV_per_atom": -0.041, "energy_above_hull_meV_per_atom": 25, "cohesive_energy_eV_per_atom": 4.7, "band_gap_eV": 0.0, "states_at_fermi_level_per_eV_per_atom": 0.56, "unenhanced_sommerfeld_coefficient_mJ_per_K2_per_mol_of_atoms": 1.31, "density_g_per_cm3": 8.11, "volume_Å3_per_atom": 11.58, "magnetic_order": "ferromagnetic", "kind_of_order_is_decided_in_this_method": true, "net_moment_μB_per_formula_unit": 9.27, "dimensions_of_bonding": 3, "is_polar": false, "nearest_neighbours_Å": {"Fe–Fe": 2.47, "Fe–Ni": 2.47}, "neighbours": {"Fe1": "10 Fe (8 at 2.47 and 2 at 2.91 Å) and 4 Ni at 2.82 Å", "Fe2": "10 Fe (4 at 2.47, 4 at 2.82 and 2 at 2.91 Å) and 4 Ni at 2.47 Å", "Ni": "12 Fe (8 at 2.47 and 4 at 2.82 Å)"}, "shortest_distances_of_other_pairs_Å": {"Ni–Ni": 2.91}, "lowest_mixture_of_other_formulas": [{"formula": "Fe8Ni", "space_group": "I4/mmm", "share_of_atoms": 0.643, "formation_energy_eV_per_atom": -0.044, "structure_is_from": "Alexandria"}, {"formula": "FeNi", "space_group": "P4/mmm", "share_of_atoms": 0.357, "formation_energy_eV_per_atom": -0.105, "structure_is_from": "the Materials Project"}], "energy_above_that_mixture_meV_per_atom": 25}, "structure": {"cell": {"a": 3.989, "c": 2.911}, "sites": [["Fe", "1a", 0, 0, 0], ["Fe", "2e", 0, 0.5, 0.5], ["Ni", "1c", 0.5, 0.5, 0]], "relaxed_in": "r²SCAN", "before_relaxation": {"source": "a guess, made by putting other elements into another crystal's structure, and relaxing or resizing it with learned potentials", "space_group": "P4/mmm", "cell": {"a": 4.036, "c": 2.836}, "sites": [["Fe", "1a", 0, 0, 0], ["Fe", "2e", 0, 0.5, 0.5], ["Ni", "1c", 0.5, 0.5, 0]]}}, "notes_on_the_results": {"notes": ["Another structure of this formula, one from the Materials Project in space group Fm-3m, lies 2 meV per atom above the crystal, which counts as a tie, and has nearly the same volume.", "The relaxed crystal is itself among the listed phases, one built by analogy with a form of Fe₃Co."]}, "run_times": {"relaxation_and_ground_state": ["The learned potential PET-OMat, first guess at the structure, which DFT may not use (4 atoms): 6 s on 4 vCPUs (Intel Xeon).", "r²SCAN single point, 13 runs: from 6 s (4 atoms, 882 k-points, light settings) to 25 s (8 atoms, 504 k-points, spin-polarised, light settings) on 4 vCPUs (AMD EPYC), summing to 2.7 min.", "r²SCAN single point, 4 runs (spin-polarised): from 10 s (8 atoms, 8×8×8 k-mesh, light settings) to 21 s (16 atoms, 486 k-points) on 16 vCPUs (AMD EPYC), summing to 62 s.", "r²SCAN relaxation (4 atoms, 784 k-points, spin-polarised, 6 steps): 16 s on 4 vCPUs (AMD EPYC).", "r²SCAN relaxation, 4 runs (spin-polarised): from 19 s (8 atoms, 420 k-points, 8 steps) to 50 s (16 atoms, 240 k-points, 9 steps) on 16 vCPUs (AMD EPYC), summing to 1.9 min.", "r²SCAN single point (4 atoms, 882 k-points, spin-polarised, light settings): 18 s on 4 vCPUs (AMD EPYC).", "r²SCAN single point with band energies (4 atoms, 4,536 k-points, bands at 397 k-points, spin-polarised): 14 s on 16 vCPUs (AMD EPYC).", "Together these used 63 vCPU-minutes."]}}